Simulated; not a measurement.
{"material": "amorphous Zr₇₁Au₁₉Cu₁₀", "nominal_atomic_percent": {"Au": 19.0, "Cu": 10.0, "Zr": 71.0}, "how_its_cells_were_made": "The learned potential PET-MAD-S 1.6 cooled 6 melts of about 100 atoms (starting temperature 1900 to 2200 K) at 15 to 17 K/ps, with its pressure corrected to DFT's, to 45% of their starting temperature, and then to 300 K in a few ps. VASP, in r²SCAN at one k-point, without spin, then relaxed each glass's atoms and volume at 0 K. So fast a quench leaves more disorder than a real glass has, and the composition may really crystallise or unmix.", "cell": "Number 5 of 6. One cell's values scatter about the glass's.", "atoms_in_the_cell": {"Au": 18, "Cu": 10, "Zr": 69}, "structure": {"method": "A learned potential's quench, relaxed in r²SCAN by VASP.", "cubic_cell_side_angstrom": 12.646, "positions_angstrom": {"Au": [[0.71, 10.86, 3.54], [9.99, 1.01, 1.87], [11.67, 2.57, 8.98], [12.49, 2.66, 12.41], [1.06, 10.45, 12.29], [1.06, 5.86, 2.9], [5.59, 6.3, 8.04], [2.06, 11.63, 7.68], [9.98, 11.42, 10.17], [0.77, 1.31, 6.79], [2.7, 3.38, 11.74], [5.59, 10.68, 9.74], [1.4, 1.1, 2.61], [4.48, 1.03, 1.42], [10.07, 10.94, 5.63], [2.8, 6.23, 8.71], [8.44, 3.38, 6.4], [9.18, 6.46, 12.49]], "Cu": [[9.39, 0.77, 6.1], [0.17, 8.23, 4.14], [2.79, 7.87, 3.02], [7.46, 5.12, 1.96], [12.45, 12.45, 10.95], [6.16, 0.77, 8.37], [4.55, 12.14, 11.77], [3.96, 0.18, 9.29], [9.48, 2.14, 4.11], [3.23, 3.55, 9.05]], "Zr": [[4.26, 2.37, 3.91], [7.99, 6.43, 6.51], [9.97, 8.84, 8.16], [8.22, 11.53, 7.75], [11.29, 12.49, 7.89], [3.08, 9.79, 4.81], [11.22, 2.88, 6.03], [9.08, 11.36, 0.32], [11.17, 6.97, 10.38], [7.91, 6.32, 9.83], [1.58, 7.79, 10.9], [5.22, 8.81, 2.66], [4.93, 2.0, 10.84], [6.69, 1.23, 5.74], [10.14, 1.3, 11.55], [7.36, 7.09, 3.73], [10.28, 4.2, 10.76], [1.55, 3.34, 4.83], [10.11, 8.18, 5.11], [5.03, 7.64, 5.59], [10.78, 6.85, 2.33], [2.46, 0.02, 4.99], [4.89, 5.05, 10.65], [10.81, 10.02, 2.72], [3.08, 6.16, 0.38], [2.95, 8.85, 7.82], [6.18, 10.79, 0.63], [0.9, 4.26, 7.54], [10.39, 5.31, 7.91], [3.8, 9.02, 0.04], [8.04, 9.28, 10.92], [6.92, 8.84, 8.02], [9.41, 4.94, 4.19], [7.46, 3.58, 11.44], [1.51, 1.39, 9.55], [5.33, 11.87, 3.83], [7.17, 1.03, 0.64], [6.26, 6.85, 0.17], [2.79, 10.74, 10.28], [5.22, 3.89, 0.91], [2.06, 6.83, 5.56], [12.43, 10.04, 9.57], [0.83, 8.44, 1.45], [7.34, 12.6, 10.66], [12.0, 5.73, 5.28], [2.15, 3.57, 1.76], [9.56, 3.78, 1.09], [0.09, 10.07, 6.32], [2.14, 0.64, 12.4], [8.33, 11.98, 3.4], [3.89, 4.66, 6.46], [8.87, 1.94, 8.74], [4.95, 11.3, 7.01], [6.33, 3.58, 8.33], [0.82, 4.81, 10.29], [4.15, 5.53, 3.25], [3.08, 11.23, 1.96], [6.35, 4.46, 4.88], [12.19, 12.22, 1.1], [11.8, 3.36, 2.94], [4.9, 8.01, 10.2], [8.3, 8.87, 1.69], [3.77, 1.83, 7.08], [7.15, 2.46, 2.98], [10.93, 9.06, 12.45], [0.14, 7.43, 7.97], [7.24, 9.77, 5.23], [11.66, 0.35, 4.34], [12.43, 5.51, 0.26]]}}, "density": {"method": "The volume that VASP's r²SCAN gave after the learned potential's quench.", "known_error": "Against 31 measured amorphous metals it was 3% high on average, and its root-mean-square error in a change was 9%.", "g_per_cm3": 8.6}, "resistivity": {"method": "Calculated by the Kubo–Greenwood formula, in r²SCAN without spin, by our plane-wave PAW DFT code, at 500 eV on a shifted 3×3×3 mesh. The formula's delta function is broadened to a half-width of 0.1 eV at 1/e of its height. The conductivity is averaged over the axes. The structure is VASP's relaxed one, with no thermal motion, so the temperature enters only by the Fermi function. Spin–orbit coupling, localisation beyond the cell, and a real sample's impurities, voids and surfaces are left out.", "known_error": "It narrowly missed our bar on 93 measured amorphous metals with under 40% of Mn, Fe and Co. It was about 10% low on average, and the root-mean-square error of the logarithm was 26% (32% among films), against 53% for one constant. By a split made afterwards, the 71 that are based on transition metals give 21% against 28%, with 83% of clearly different pairs in the right order, where our bar is 85%. All ten that measure over 300 µΩ cm came out at 0.4 to 0.7 of that. Only one of the 93 held nitrogen, and none was a boride or phosphide of an early transition metal.", "at_300_k_microohm_cm": 170.0, "at_other_broadenings_microohm_cm": {"0.05 eV": 167.0, "0.2 eV": 162.0, "0.4 eV": 157.0}, "notes_on_the_results": {"cautions": ["Among the checked alloys that were calculated at 100 to 200 µΩ cm, one constant did as well as this method (22%), so a small difference from another such alloy may not be real."]}}, "density_of_states": {"method": "Our sums over the same levels, in r²SCAN without spin, by our plane-wave PAW DFT code, each broadened by exp(−x²/s²) with s = 0.15 eV, and counting both spins.", "known_error": "It wasn't checked against measurements. A measured Sommerfeld coefficient is larger than the bare one, by the electrons' coupling to vibrations and spins.", "at_the_fermi_level_per_ev_and_atom": 0.98}, "run_times": ["r²SCAN ground state and Kubo–Greenwood sums in our DFT code (97 atoms): 384 s on 16 vCPUs (AMD EPYC)."]}